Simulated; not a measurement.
{"formula": "HfNb2Al2", "space_group": "P4/mbm", "property": "optical response and colour of a metal", "method": {"name": "r²SCAN", "program": "dft", "known_error": "In our tests on 21 metals, its reflectance near 633 nm missed the measured one by 4 percentage points in the median, but by 19 to 28 in copper, TiN and AuAl₂, and in an earlier test by 38 in VN."}, "notes": ["The spectrum is that of independent particles, without local fields or spin–orbit coupling. The free electrons' damping isn't calculated, but taken as 0.1 eV. The transitions between bands are smeared by 0.1 eV, and their lifetimes, which would smooth peaks and dips, are left out.", "A reflectance is a flat surface's at normal incidence, and the colour is that of its mirror reflection in daylight. They and ε are means over polarisations. The film is free-standing and has that mean ε, and the sunlight is AM1.5G. The sphere is far smaller than the wavelength, and a value for a range is a mean over photon energy.", "The lowest plasmon is taken as the first energy at which ε₁ rises through zero with an ε₂ under 2, or under 5 if that zero is sharp. The strongest peak of energy loss can lie far higher. Over 8 eV ε₁ often grazes zero, so the plasmon can be many eV wide, and another zero could have counted. Its energy hasn't been tested against measurement."], "structure": {"cell": {"a": 7.196, "c": 3.444}, "sites": [["Hf", "2a", 0, 0, 0], ["Nb", "4h", 0.1739, 0.6739, 0.5], ["Al", "4g", 0.3766, 0.8766, 0]], "relaxed_in": "r²SCAN", "starting_structure": "a calculated one from the Alexandria database"}, "values": {"unscreened_plasma_energy_of_free_electrons_eV": 4.09, "least_unscreened_plasma_energy_over_polarisations_eV": 2.54, "polarisation_of_plasmon_and_onset": "along c", "lowest_plasmon_eV": 17.91, "interband_onset_eV": null, "reflectance_percent": {"450 nm": 47, "550 nm": 45, "633 nm": 45, "650 nm": 45}, "permittivity_at_633_nm": {"ε1": 7.2, "ε2": 16}, "interband_ε2": {"0.5 eV": 23, "0.75 eV": 22, "1 eV": 22, "1.25 eV": 19, "1.5 eV": 17, "2 eV": 16, "3 eV": 16, "5 eV": 10}, "colour_CIELAB": {"L*": 73, "a*": 0, "b*": -2, "C*": 2}, "sunlight_absorbed_by_an_opaque_piece_percent": 48, "daylight_through_a_10_nm_film_percent": 27, "width_of_hyperbolic_range_eV": 0.0, "absorption_of_a_small_sphere_in_water_um2_per_um3": {"400 to 700 nm": 13, "700 to 1350 nm": 6.5}, "mean_interband_ε2_from_800_to_2500_nm": 20}, "ground_state": {"method": "r²SCAN", "program": "dft", "energy_above_hull_meV_per_atom": 50, "magnetic_order": "none"}, "notes_on_the_results": {"notes": ["The free electrons' plasma energy is 4.09 eV (2.5 across c and 6.1 along c). The plasmon is given for light polarised along c, where the crystal conducts best. That polarisation's ε₁ first rises through zero at 1.75 eV, but with an ε₂ of 11 that is too damped to count as a plasmon. The lowest zero that is sharp, or has little loss, is the plasmon at 17.91 eV.", "For light polarised along c, the ε₂ of the transitions between bands is already over 1 at 0.3 eV, the lowest energy that is looked at, so no onset is given. A clear window, in which it stays under 1 just above the plasmon, is looked for only where the plasmon lies under 5 eV.", "At 633 nm, depending on the polarisation, it reflects 47% across c and 42% along c, a contrast of 5 points.", "The absorption of a small sphere of it in water has no strong, clear peak between 0.5 and 5 eV, but rises to 51 μm² per μm³ by 5 eV. The sphere's plasmon needs ε₁ near −3.5 and a small ε₂.", "From 0.51 eV to 1.75 eV, ε₁ is negative for one polarisation and positive for another, and that is the widest of several such stretches. But to count as hyperbolic it has to be larger in size than ε₂ in both, and no such range is 0.05 eV wide. Within that stretch it comes nearest at 0.76 eV, where ε is 16 + 29i across c and −44 + 21i along c."]}, "run_times": {"this_property": ["r²SCAN single point with independent-particle optics (10 atoms, 350 k-points, 175-point k-mesh for the optics, 143 bands, k·p interpolation between the k-points): 62 s on 4 vCPUs (AMD EPYC)."]}}